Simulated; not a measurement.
{"formula": "VSbO2F6", "space_group": "P-1", "property": "one free layer's structure and bands, and the energy to peel it off the crystal", "method": {"name": "r²SCAN+rVV10, with HSE06 for the gap that is marked so", "program": "dft", "known_error": "In our tests its exfoliation energies lay within the wide scatter of measurements for three crystals and 35% under the one measurement for a fourth, the gaps of 11 monolayers were on average a fifth narrower than tunnelling spectra give on a substrate (which itself narrows them), and the ionisation energies of three dichalcogenides were within 0.15 eV of the usual values on a substrate, so that with the narrow gaps their affinities came out 0.4 to 0.6 eV too large, while wide-gap BN's ionisation energy was 1.5 eV too small. Those tests were all without HSE06."}, "notes": ["Energies are for each Å² that the layer has in the crystal.", "Here k is in the reciprocal vectors of the layer's cell.", "The layer's other figures leave out spin–orbit coupling.", "The shortest contact between the crystal's layers is F–F.", "The layer was relaxed with about 14 Å of vacuum between its images, keeping its symmetry, and wasn't tested for distortions or unstable vibrations. Its cell is converged to about 0.3% by its stress, with any steps made between relaxations in fixed cells.", "The space group and the ground state are the bulk crystal's, as are the sizes of the errors in the later notes, though their warnings about the method hold for the layer too.", "The remaining notes are on the crystal's structure and ground state.", "In our tests on thirteen oxides of pentavalent V, the gap in r²SCAN was from 13% narrower than the measured one to 30% wider, and more often wider."], "caution": "Some of these results are doubtful; see the notes after them.", "values": {"exfoliation_energy_meV_per_Å2": 14.3, "exfoliation_energy_meV_per_atom": 36, "layer_band_gap_eV": 3.72, "layer_gap_is_direct": null, "layer_least_direct_gap_eV": 3.73, "layer_least_direct_gap_at": "k = (0, 0.5)", "layer_band_gap_hse06_eV": 5.0, "layer_band_gap_with_spin_orbit_eV": 3.72, "layer_ionisation_energy_eV": 10.27, "layer_electron_affinity_eV": 6.55, "layer_magnetic_order": "none", "layer_thickness_between_outermost_nuclei_Å": 4.37, "layer_strain_when_freed_percent": {"least": -1.8, "greatest": 6.8}, "layer_spacing_in_the_crystal_Å": 5.07, "shortest_contact_between_layers_Å": 2.74}, "structure": {"free_layer": {"layer_group_in_its_standard_setting": "p-1", "cell": {"a": 6.983, "b": 7.656, "gamma": 97.54}, "columns": ["element", "x", "y", "height_Å"], "atoms": [["V", 0.7191, 0.7561, -0.552], ["V", 0.2809, 0.2438, 0.552], ["Sb", 0.7346, 0.3012, -0.766], ["Sb", 0.2654, 0.6988, 0.766], ["O", 0.4832, 0.7812, -0.476], ["O", 0.7233, 0.5474, -0.087], ["O", 0.2767, 0.4526, 0.087], ["O", 0.5168, 0.2188, 0.476], ["F", 0.7878, 0.7623, -2.183], ["F", 0.5486, 0.3398, -2.044], ["F", 0.9402, 0.3837, -1.879], ["F", 0.734, 0.0646, -1.324], ["F", 0.1655, 0.1188, -0.699], ["F", 0.0968, 0.7291, -0.664], ["F", 0.9032, 0.2709, 0.664], ["F", 0.8346, 0.8812, 0.699], ["F", 0.266, 0.9354, 1.324], ["F", 0.0598, 0.6163, 1.879], ["F", 0.4514, 0.6602, 2.044], ["F", 0.2122, 0.2377, 2.183]], "relaxed_in": "r²SCAN+rVV10"}, "bulk_crystal": {"cell": {"a": 5.611, "b": 6.834, "c": 7.135, "alpha": 93.02, "beta": 69.89, "gamma": 90.18}, "sites": [["V", "2i", 0.1715, 0.2067, 0.2226], ["Sb", "2i", 0.3907, 0.7528, 0.2549], ["O", "2i", 0.1451, 0.9641, 0.2601], ["O", "2i", 0.4543, 0.2215, 0.0411], ["F", "2i", 0.0306, 0.7488, 0.9042], ["F", "2i", 0.166, 0.5658, 0.2039], ["F", "2i", 0.2228, 0.7391, 0.5359], ["F", "2i", 0.2333, 0.3024, 0.4296], ["F", "2i", 0.3898, 0.0537, 0.7089], ["F", "2i", 0.3784, 0.4459, 0.7571]], "relaxed_in": "r²SCAN+rVV10", "starting_structure": "a calculated one from the Open Quantum Materials Database"}}, "ground_state": {"method": "r²SCAN+rVV10", "program": "dft", "energy_above_hull_meV_per_atom": 0, "magnetic_order": "none"}, "notes_on_the_results": {"notes": ["The layer's gap comes out indirect, with its valence top at a point near k = (0.22, 0.27) and its conduction bottom at k = (0, 0.5), but by under 0.1 eV, too little for the method to settle.", "In HSE06, by the DFT code, at the same positions and without spin–orbit coupling, the layer's gap is 5.00 eV, direct or nearly so. The crystal's gap in HSE06 is 4.79 eV.", "In the DFT code's r²SCAN+rVV10, the layer's gap is 3.72 eV with spin–orbit coupling and 3.72 eV without.", "The remaining notes are on the crystal's structure and ground state.", "The crystal's relaxation moved far from the starting structure."]}, "run_times": {"this_property": ["r²SCAN+rVV10 single point, 9 runs (20 atoms): from 6 s to 12 s (both of those: 72 k-points) on 16 vCPUs (AMD EPYC), summing to 83 s.", "r²SCAN+rVV10 single point (20 atoms, 9 k-points, cell with vacuum): 19 s on 4 vCPUs (AMD EPYC).", "r²SCAN+rVV10 relaxation in a fixed cell, 9 runs (20 atoms, 12 k-points, cell with vacuum): from 11 s (6 steps) to 19 s (7 steps) on 16 vCPUs (AMD EPYC), summing to 2.4 min.", "r²SCAN+rVV10 single point with band energies, 4 runs (20 atoms, 12 k-points, cell with vacuum): from 21 s (bands at 60 k-points) to 26 s (bands at 57 k-points) on 16 vCPUs (AMD EPYC), summing to 95 s.", "HSE06 single point with band energies (20 atoms, 9 k-points, bands at 2 k-points, cell with vacuum): 27 s on 32 vCPUs (AMD EPYC).", "HSE06 single point with band energies (20 atoms, 24 k-points, bands at 3 k-points): 19 s on 16 vCPUs (AMD EPYC).", "r²SCAN+rVV10+SOC single point with band energies (20 atoms, 9 k-points, bands at 15 k-points, cell with vacuum): 32 s on 16 vCPUs (AMD EPYC).", "Together these used 1.9 vCPU-hours."]}}